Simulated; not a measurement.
{"formula": "BaAuCrTe3", "space_group": "P2_1/m", "property": "band gap", "method": {"name": "HSE06, without phonons or spin–orbit coupling", "program": "dft", "known_error": "In our tests on 44 magnetic insulators of 3d metals, HSE06 missed the measured gap, mostly an edge of absorption, by 0.7 eV on average, and was usually too wide."}, "notes": ["Whether the gap is direct is judged in the zone of the magnetic cell, which is twice as large as the crystal's primitive cell and folds its bands.", "Spin–orbit coupling, which is left out, may narrow or close this gap.", "In our tests on 257 tellurides, it took 0.2 eV off the gap in the median, and up to 0.6.", "HSE06 can open a false gap in a magnetic chalcogenide, pnictide or intermetallic compound of V, Cr, Fe, Co or Ni that is really a metal, or make a real gap far too wide: in one of our tests three times the measured one.", "HSE06 with spin–orbit coupling isn't set up here for magnets.", "The remaining notes are on the crystal's structure and ground state.", "r²SCAN+rVV10 can choose the wrong magnetic order, or give one to a crystal that really has none."], "caution": "The crystal's structure or ground state is in some doubt; see the notes after the results.", "values": {"band_gap_eV": 0.38, "gap_type": "indirect, but nearly direct", "least_direct_gap_eV": 0.39, "band_gap_with_spin_orbit_eV": null}, "structure": {"cell": {"a": 8.32, "b": 4.314, "c": 9.937, "beta": 104.52}, "sites": [["Ba", "2e", 0.2059, 0.25, 0.2767], ["Au", "2e", 0.0689, 0.25, 0.5876], ["Cr", "2e", 0.6671, 0.25, 0.147], ["Te", "2e", 0.1197, 0.25, 0.8751], ["Te", "2e", 0.5507, 0.25, 0.8644], ["Te", "2e", 0.7158, 0.25, 0.4375]], "relaxed_in": "r²SCAN+rVV10", "starting_structure": "a calculated one from the Open Quantum Materials Database"}, "ground_state": {"method": "r²SCAN+rVV10", "program": "dft", "energy_above_hull_meV_per_atom": 58, "band_gap_eV": 0.08, "band_gap_with_spin_orbit_eV": 0.0, "magnetic_order": "antiferromagnetic", "kind_of_order_is_decided_in_this_method": false}, "notes_on_the_results": {"notes": ["The remaining notes are on the crystal's structure and ground state.", "The magnetic order is undecided, since the lowest states are too close to rank with confidence.", "Calculated moments can open a gap as narrow as this crystal's in one that is really a metal, as r²SCAN's do in TaSe₂, though a real gap may also be wider."]}, "run_times": {"this_property": ["HSE06 single point with band energies, 4 runs (24 atoms, 15 k-points, spin-polarised): from 74 s (bands at 7 k-points) to 1.8 min (bands at 9 k-points) on 32 vCPUs (AMD EPYC), summing to 5.8 min.", "PBEsol+U single point, 6 runs (24 atoms, 6 k-points, spin-polarised): 17 to 30 s each on 4 vCPUs (AMD EPYC), summing to 2.4 min.", "PBEsol+U search for the lowest filling of the orbitals (24 atoms, 6 k-points, spin-polarised, light settings): 30 s on 4 vCPUs (AMD EPYC).", "Together these used 3.3 vCPU-hours."]}}